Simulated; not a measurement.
{"formula": "C11H11N3O2", "space_group": "P-1", "property": "band gap", "method": {"name": "HSE06, without phonons or spin–orbit coupling, but for the values that name the coupling", "program": "dft", "known_error": ""}, "notes": ["Coordinates of k are in the reciprocal axes of the conventional cell."], "values": {"band_gap_eV": 1.84, "gap_type": "indirect", "valence_top_at": "Γ", "conduction_bottom_at": "zone-boundary point k = (0, 0.5, −0.5)", "least_direct_gap_eV": 1.93, "least_direct_gap_at": "Γ", "band_gap_with_spin_orbit_eV": 1.84}, "structure": {"cell": {"a": 6.871, "b": 7.81, "c": 9.827, "alpha": 101.83, "beta": 94.1, "gamma": 102.09}, "sites": [["C", "2i", 0.0099, 0.2838, 0.0656], ["C", "2i", 0.0761, 0.7237, 0.8087], ["C", "2i", 0.0996, 0.8807, 0.7544], ["C", "2i", 0.1311, 0.5741, 0.7341], ["C", "2i", 0.1726, 0.8822, 0.6291], ["C", "2i", 0.2059, 0.5772, 0.6061], ["C", "2i", 0.2286, 0.7318, 0.5456], ["C", "2i", 0.2964, 0.7419, 0.4141], ["C", "2i", 0.3082, 0.89, 0.3557], ["C", "2i", 0.3737, 0.0523, 0.1724], ["C", "2i", 0.4328, 0.7455, 0.1473], ["H", "2i", 0.0614, 1.0005, 0.8125], ["H", "2i", 0.1145, 0.4529, 0.7733], ["H", "2i", 0.1887, 1.0046, 0.5919], ["H", "2i", 0.2673, 1.0118, 0.4076], ["H", "2i", 0.2685, 0.0163, 0.0765], ["H", "2i", 0.3066, 0.6284, 0.1159], ["H", "2i", 0.3332, 0.1578, 0.248], ["H", "2i", 0.3392, 0.6265, 0.3556], ["H", "2i", 0.4456, 0.2892, 0.7942], ["H", "2i", 0.4866, 0.7836, 0.0539], ["H", "2i", 0.4758, 0.8977, 0.8532], ["O", "2i", 0.2268, 0.2851, 0.5992], ["O", "2i", 0.3091, 0.3943, 0.4212], ["N", "2i", 0.0825, 0.2887, 0.963], ["N", "2i", 0.2505, 0.4105, 0.538], ["N", "2i", 0.3709, 0.8965, 0.2315]], "relaxed_in": "r²SCAN+rVV10", "starting_structure": "a measured one from the Crystallography Open Database"}, "ground_state": {"method": "r²SCAN+rVV10", "program": "dft", "energy_above_hull_meV_per_atom": 351, "band_gap_eV": 1.27, "magnetic_order": "none"}, "notes_on_the_results": {"notes": ["Spin–orbit coupling doesn't change the gap in r²SCAN on this structure, and so is taken not to change HSE06's.", "The remaining notes are on the crystal's structure and ground state.", "Its volume ends 7% smaller than in the measured structure from which it began. The calculation leaves out thermal and zero-point expansion."]}, "run_times": {"this_property": ["HSE06 single point with band energies (54 atoms, 36 k-points, bands at 6 k-points): 22 s on 32 vCPUs (AMD EPYC).", "r²SCAN single point, 2 runs (54 atoms): 4 s (24 k-points) and 10 s (96 k-points) on 16 vCPUs (AMD EPYC).", "r²SCAN single point with band energies, 3 runs (54 atoms, 24 k-points): from 9 s (bands at 29 k-points) to 20 s (bands at 107 k-points) on 16 vCPUs (Intel Xeon), summing to 38 s.", "r²SCAN+SOC single point with band energies (54 atoms, 24 k-points, with a search for the band edges over many further k-points): 23 s on 16 vCPUs (Intel Xeon).", "Together these used 32 vCPU-minutes.", "Of these, the runs added for a study of the band edges with spin–orbit coupling (methods run: r²SCAN, r²SCAN+SOC) used 20 vCPU-minutes.", "A calculation may also rest on runs that weren't added for it."]}}